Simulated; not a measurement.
{"formula": "Na3Tl3PbCl8", "space_group": "R-3m", "property": "refractive index and optical absorption", "method": {"name": "r²SCAN+rVV10 by independent particles, moved to HSE06's gap, without excitons, local fields, phonons or spin–orbit coupling", "program": "dft", "known_error": "In our tests on 54 crystals with direct gaps over 1.2 eV, it missed the refractive index measured below the gap by 3% on average, while Abbe numbers were about a quarter too high, and absorption near the edge was often only half the measured."}, "notes": ["If p, d or f levels of Tl and Pb form a band edge, spin–orbit coupling mixes them, which can brighten a weak or forbidden transition, though not one that parity forbids, and can shrink the spread between polarisations.", "The onsets share the error of HSE06's gap. In our tests on 150 semiconductors to which it gave 1 to 4 eV, HSE06 missed the measured gap by 0.3 eV on average, and was up to about 1 eV too narrow in ionic ones.", "In our tests on five halides of Tl or Pb, HSE06's gap with the coupling was 0.4 to 1.0 eV narrower than the measured one.", "The remaining notes are on the crystal's structure and ground state.", "Without spin–orbit coupling, the gap in r²SCAN+rVV10 of a halide of Tl or Pb is typically about 10% too narrow.", "With spin–orbit coupling a gap in r²SCAN+rVV10 is usually too narrow, so it needn't be nearer the real one than the gap without."], "caution": "Some of these results are doubtful; see the notes after them.", "values": {"refractive_index_at_long_wavelengths": 1.89, "electronic_permittivity": 3.56, "refractive_index_at_589_nm": 1.94, "refractive_index_at_589_nm_by_polarisation": {"across c": 1.93, "along c": 1.96}, "birefringence_at_long_wavelengths": 0.033, "birefringence_at_589_nm": 0.036, "abbe_number": 24, "onset_of_direct_absorption_at_1_per_μm_eV": 4.67, "onset_above_band_gap_eV": 0.86, "onset_of_direct_absorption_at_10_per_μm_eV": 4.82, "direct_absorption_at_589_nm_per_μm": 0, "efficiency_of_an_ideal_solar_cell_0.5_μm_thick_by_direct_absorption_percent": 0.0}, "structure": {"cell": {"a": 8.19, "c": 21.994}, "sites": [["Na", "9d", 0.5, 0, 0.5], ["Tl", "9e", 0.5, 0, 0], ["Pb", "3b", 0, 0, 0.5], ["Cl", "6c", 0, 0, 0.2365], ["Cl", "18h", 0.1626, 0.8374, 0.0954]], "relaxed_in": "r²SCAN+rVV10", "starting_structure": "a calculated one from the Alexandria database"}, "ground_state": {"method": "r²SCAN+rVV10", "program": "dft", "energy_above_hull_meV_per_atom": 50, "magnetic_order": "none"}, "notes_on_the_results": {"notes": ["Every transition is moved up by 0.59 eV, which makes the least direct gap 4.30 eV, as in HSE06. The band gap in HSE06 is 3.81 eV, and without phonons nothing is absorbed between the two.", "The transition across r²SCAN+rVV10's least direct gap, at Γ, is forbidden or nearly so: its Kane energy 2|p|²/m is under 0.01 eV. The first transition at that point whose mean Kane energy is 1 eV or more lies 0.84 eV higher.", "Direct absorption that is under 1 per μm, but can still matter in a thick piece, begins at the least direct gap of 4.30 eV.", "Some polarisation reaches 1 per μm at 4.67 eV, and at 4.87 eV all of them do, a spread of 0.20 eV. By axis, it is first reached at 4.67 eV across c and 4.87 eV along c.", "Up to 11 eV, the mean ε₂, smoothed by 0.1 eV, has a peak of 6.5 at 7.0 eV.", "Spin–orbit coupling, which is left out, narrows the least direct gap by 0.17 eV, and may move the onsets by as much."]}, "run_times": {"this_property": ["HSE06 single point with band energies (15 atoms, 16 k-points, bands at 4 k-points): 40 s on 16 vCPUs (Intel Xeon).", "r²SCAN+rVV10 single point with independent-particle optics (15 atoms, 50 k-points, 144 bands, k·p interpolation between the k-points): 98 s on 4 vCPUs (Intel Xeon).", "r²SCAN+rVV10 single point with independent-particle optics (15 atoms, 50 k-points, 1 k-point for the optics, 37 empty bands): 48 s on 4 vCPUs (Intel Xeon).", "Together these used 20 vCPU-minutes."]}}